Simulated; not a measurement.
{"formula": "Mg2Au8Al", "space_group": "Immm", "property": "relaxed structure and formation energy", "method": {"name": "r²SCAN", "program": "dft", "known_error": "On alloys and other crystals with few anions or none in our tests, it missed measured formation enthalpies by 0.05 eV per atom and volumes by 1.5% on average. Its competing phases and elements may have used any of our builds. Put on one zero, their energies agreed within 0.13 meV per atom in nine of ten, but about one magnetic run in fifty ended in another state."}, "notes": ["A learned potential took the relaxation's first steps, and DFT finished it. No distortion of lower symmetry was looked for, except any that an order of spins or orbitals brings, so the crystal may be unstable against one.", "The values with spin–orbit coupling rest on a further run, with no atom moved. All the others leave it out.", "The hull is built from a list of measured and predicted phases of these elements, in the same method. Most of those were relaxed by a learned potential and then loosely by DFT, which in a few left the potential's cell as it was.", "In our tests the cohesive energies of 22 transition metals missed by 0.4 eV per atom on average, and a compound carries its elements' errors in proportion.", "The states at the Fermi level are averaged over about 0.1 eV.", "A label such as Au1 counts that element's sites, in the structure's order.", "The formation energy is relative to hcp Mg, fcc Au and fcc Al.", "Our list of phases has no other structure of this formula, so none was compared."], "values": {"formation_energy_eV_per_atom": -0.363, "energy_above_hull_meV_per_atom": 22, "cohesive_energy_eV_per_atom": 3.49, "band_gap_eV": 0.0, "states_at_fermi_level_per_eV_per_atom": 0.27, "unenhanced_sommerfeld_coefficient_mJ_per_K2_per_mol_of_atoms": 0.65, "density_g_per_cm3": 14.19, "volume_Å3_per_atom": 17.57, "magnetic_order": "none", "formation_energy_with_spin_orbit_eV_per_atom": -0.37, "band_gap_with_spin_orbit_eV": 0.0, "states_at_fermi_level_with_spin_orbit_per_eV_per_atom": 0.28, "dimensions_of_bonding": 3, "is_polar": false, "nearest_neighbours_Å": {"Au–Al": 2.51, "Mg–Au": 2.78}, "neighbours": {"Mg": "12 Au at 2.78 to 3.12 Å [anticuboctahedron]", "Au1": "2 Al at 2.79 Å, 8 Au at 2.93 to 3.23 Å and 2 Mg at 3.00 Å", "Au2": "4 Mg (2 at 2.86 and 2 at 3.12 Å) and 8 Au (2 at 2.86, 4 at 2.91 and 2 at 2.97 Å)", "Au3": "1 Al at 2.51 Å, 3 Mg (2 at 2.78 and 1 at 2.93 Å) and 6 Au at 2.82 to 2.93 Å", "Al": "8 Au (4 at 2.51 and 4 at 2.79 Å) [distorted cube]"}, "lowest_mixture_of_other_formulas": [{"formula": "Mg13Au41", "space_group": "P6_3/mcm", "share_of_atoms": 0.614, "formation_energy_eV_per_atom": -0.395}, {"formula": "Au7Al4", "space_group": "P2_1/m", "share_of_atoms": 0.25, "formation_energy_eV_per_atom": -0.349, "structure_is_from": "our own calculations"}, {"formula": "MgAu3", "space_group": "Cmcm", "share_of_atoms": 0.136, "formation_energy_eV_per_atom": -0.408, "structure_is_from": "the Materials Project"}], "energy_above_that_mixture_meV_per_atom": 22}, "structure": {"cell": {"a": 4.544, "b": 6.232, "c": 13.649}, "sites": [["Mg", "4i", 0, 0, 0.1905], ["Au", "4g", 0, 0.241, 0], ["Au", "4j", 0.5, 0, 0.3176], ["Au", "8l", 0, 0.2739, 0.3649], ["Al", "2c", 0.5, 0.5, 0]], "relaxed_in": "r²SCAN", "before_relaxation": {"source": "a calculated one from the Alexandria database", "space_group": "Immm", "cell": {"a": 4.59, "b": 6.283, "c": 13.796}, "sites": [["Mg", "4i", 0, 0, 0.1903], ["Au", "4g", 0, 0.2409, 0], ["Au", "4j", 0.5, 0, 0.3178], ["Au", "8l", 0, 0.2727, 0.3647], ["Al", "2c", 0.5, 0.5, 0]]}}, "notes_on_the_results": {"notes": ["The relaxed crystal is itself among the listed phases, one from Alexandria.", "No lower state came from starting with parallel spins."]}, "run_times": {"relaxation_and_ground_state": ["The learned potential PET-MAD, first guess at the structure, which DFT may not use (11 atoms): 10 s on 4 vCPUs (Intel Xeon).", "r²SCAN single point, 5 runs (11 atoms): from 11 s (200 k-points, light settings) to 29 s (480 k-points) on 4 vCPUs (AMD EPYC), summing to 92 s.", "r²SCAN relaxation, 2 runs (11 atoms): 13 s (192 k-points, 5 steps) and 21 s (480 k-points, 6 steps) on 16 vCPUs (AMD EPYC).", "r²SCAN single point with band energies (11 atoms, 240 k-points, bands at 220 k-points): 17 s on 16 vCPUs (AMD EPYC).", "r²SCAN single point with density of states (11 atoms, 135 k-points, 1,080-point k-mesh for the density of states): 12 s on 16 vCPUs (Intel Xeon).", "r²SCAN+SOC single point with density of states (11 atoms, 135 k-points, 1,080-point k-mesh for the density of states): 42 s on 16 vCPUs (AMD EPYC).", "Together these used 35 vCPU-minutes."]}}